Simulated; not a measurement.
{"formula": "AgBi2O3F", "space_group": "P2_1/m", "property": "band gap under pressure", "method": {"name": "r²SCAN+rVV10, from cells of slightly less and more volume with the shape and atoms relaxed, at 0 K", "program": "dft", "known_error": "In our tests of r²SCAN on nine mostly stiff crystals without moments, the gap's dE/d ln V was on average 1.0 eV from the measured one and its dE/dP 7 meV per GPa, though a soft crystal's error per GPa can be many times that."}, "notes": ["The slopes leave out spin–orbit coupling, which can change them.", "The remaining notes are on the crystal's structure and ground state.", "r²SCAN+rVV10 puts Cu's and Ag's filled d levels too high, so such a compound's gap is typically 0.8 to 1.5 eV too narrow, and can close.", "With spin–orbit coupling a gap in r²SCAN+rVV10 is usually too narrow, so it needn't be nearer the real one than the gap without."], "structure": {"cell": {"a": 7.61, "b": 3.542, "c": 8.478, "beta": 100.89}, "sites": [["Ag", "2e", 0.0587, 0.25, 0.3776], ["Bi", "2e", 0.1947, 0.25, 0.9851], ["Bi", "2e", 0.5783, 0.25, 0.3243], ["O", "2e", 0.3146, 0.25, 0.5308], ["O", "2e", 0.8053, 0.25, 0.2111], ["O", "2e", 0.9161, 0.25, 0.8816], ["F", "2e", 0.5188, 0.25, 0.8729]], "relaxed_in": "r²SCAN+rVV10", "starting_structure": "a calculated one from the Open Quantum Materials Database"}, "values": {"gap_slope_with_pressure_meV_per_GPa": -42.6, "gap_slope_with_log_volume_eV": 2.52, "least_direct_gap_slope_with_log_volume_eV": 2.47, "hydrostatic_bulk_modulus_GPa": 59.3}, "ground_state": {"method": "r²SCAN+rVV10", "program": "dft", "energy_above_hull_meV_per_atom": 50, "band_gap_eV": 1.71, "band_gap_with_spin_orbit_eV": 1.52, "magnetic_order": "none"}, "notes_on_the_results": {"notes": ["With 2% less and more volume (steps of 0.02 in ln V), and the shape and atoms relaxed, the pressure changes by +1.28 and −1.09 GPa, which is a bulk modulus of 59.3 GPa. Each 1% of volume changes a by 0.41%, b by 0.13% and c by 0.46%, and the angles too.", "The r²SCAN+rVV10 gap changes by −49 meV when squeezed and by +52 meV when stretched, so dE/d ln V is 2.52 eV and dE/dP is −42.6 meV per GPa.", "The least direct gap changes by −49 meV when squeezed and by +50 meV when stretched, so its dE/d ln V is 2.47 eV and its dE/dP is −41.6 meV per GPa."]}, "run_times": {"this_property": ["r²SCAN+rVV10 relaxation in a fixed cell, 9 runs (14 atoms, 180 k-points): from 11 s (1 step) to 46 s (7 steps) on 16 vCPUs (AMD EPYC), summing to 3.6 min.", "r²SCAN+rVV10 single point with band energies, 3 runs (14 atoms, 48 k-points, bands at 49 k-points): 7 to 8 s each on 16 vCPUs (AMD EPYC), summing to 23 s.", "Together these used 64 vCPU-minutes."]}}